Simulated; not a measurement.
{"formula": "Na5CuO4", "space_group": "P4/nmm", "property": "effective masses", "method": {"name": "r²SCAN without spin–orbit coupling or phonons, as the bare bands' conductivity masses, averaged over each edge's carriers at 300 K", "program": "The DFT code and BoltzTraP2 26.3.1", "known_error": "We have no test on the edges of a gap that may lie between d levels, whose masses depend strongly on the functional."}, "notes": ["A carrier's mass is the harmonic mean over directions.", "The distance to the next band is the least at one k-point, among the states within 0.1 eV of the edge.", "The remaining notes are on the crystal's structure and ground state.", "In our tests on oxides and fluorides of Cu or Ag that is beyond divalent, the gap in r²SCAN was typically 45 to 65% narrower than HSE06's, which may itself be too wide."], "caution": "Some of these results are doubtful; see the notes after them.", "values": {"electron_mass_mₑ": 0.86, "electron_masses_by_direction_mₑ": {"in the ab plane": 0.66, "along c": 2.3}, "electron_density_of_states_mass_mₑ": 0.95, "effective_density_of_conduction_states_at_300_K_per_cm3": 2.3e+19, "conduction_bottom_at": "Γ", "distance_to_the_next_conduction_band_eV": 0.86, "hole_mass_mₑ": 2.6, "hole_masses_by_direction_mₑ": {"in the ab plane": 2.0, "along c": 7.5}, "hole_density_of_states_mass_mₑ": 2.8, "effective_density_of_valence_states_at_300_K_per_cm3": 1.2e+20, "valence_top_at": "Γ", "distance_to_the_next_valence_band_eV": 0.38}, "structure": {"origin_choice": 2, "cell": {"a": 7.962, "c": 3.805}, "sites": [["Na", "2a", 0.75, 0.25, 0], ["Na", "8j", 0.065, 0.065, 0.2587], ["Cu", "2c", 0.25, 0.25, 0.763], ["O", "8i", 0.25, 0.0176, 0.7627]], "relaxed_in": "r²SCAN", "starting_structure": "a calculated one from the Alexandria database"}, "ground_state": {"method": "r²SCAN", "program": "dft", "energy_above_hull_meV_per_atom": 50, "magnetic_order": "none"}, "notes_on_the_results": {"notes": ["The gap of these bands, 0.86 eV, is well under HSE06's with spin–orbit coupling, 2.08, but HSE06 can overstate the gaps of such compounds, so either may be the nearer.", "The remaining notes are on the crystal's structure and ground state.", "Learned potentials relaxed some other structures of this formula and put them higher, and DFT didn't calculate them, so one may still be lower."]}, "run_times": {"this_property": ["r²SCAN single point with band energies, 5 runs (20 atoms, 90 k-points): from 5 s (bands at 36 k-points) to 26 s (bands at 320 k-points) on 16 vCPUs (Intel Xeon), summing to 87 s.", "BoltzTraP2, band interpolation and Boltzmann transport (20 atoms, 3 bands, 251 irreducible k-points): 4 s on 4 vCPUs (Intel Xeon).", "Together these used 23 vCPU-minutes."]}}